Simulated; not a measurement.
{"formula": "Cu2Hg2SF6", "space_group": "Fd-3m", "property": "band gap", "method": {"name": "HSE06, without phonons or spin–orbit coupling", "program": "dft", "known_error": "In our tests on 44 magnetic insulators of 3d metals, HSE06 missed the measured gap, mostly an edge of absorption, by 0.7 eV on average, and was usually too wide."}, "notes": ["The least direct gap is taken within one spin.", "Excitations within a partly filled d shell can absorb light far below this gap.", "HSE06 with spin–orbit coupling isn't set up here for magnets.", "Spin–orbit coupling, which is left out, may change this gap.", "The remaining notes are on the crystal's structure and ground state.", "Without a U, r²SCAN can turn an insulating oxide or halide with moments into a metal.", "r²SCAN can give a metal moments that are too large, or that the real one lacks, and can choose the wrong order."], "caution": "Some of these results are doubtful; see the notes after them.", "values": {"band_gap_eV": 2.61, "gap_type": "between opposite spins", "valence_top_at": "X", "conduction_bottom_at": "Γ", "least_direct_gap_eV": 2.72, "least_direct_gap_at": "Γ", "band_gap_with_spin_orbit_eV": null, "sizes_of_the_largest_moments_within_atomic_spheres_μB": {"Cu": 0.86}}, "structure": {"origin_choice": 2, "cell": {"a": 10.74}, "sites": [["Cu", "16c", 0, 0, 0], ["Hg", "16d", 0.5, 0.5, 0.5], ["S", "8b", 0.375, 0.375, 0.375], ["F", "48f", 0.3174, 0.125, 0.125]], "relaxed_in": "r²SCAN", "starting_structure": "a measured one from the Crystallography Open Database"}, "ground_state": {"method": "r²SCAN", "program": "dft", "energy_above_hull_meV_per_atom": 7, "band_gap_eV": 0.0, "band_gap_with_spin_orbit_eV": 0.0, "magnetic_order": "ferromagnetic", "kind_of_order_is_decided_in_this_method": false}, "notes_on_the_results": {"notes": ["The valence top is in the minority spin, and the conduction bottom in the other.", "HSE06's state is the lower of two that were found with the d or f orbitals filled differently, by 120 meV per atom.", "The structure was relaxed as a metal's, since r²SCAN leaves it no gap.", "The remaining notes are on the crystal's structure and ground state.", "The magnetic order is undecided, since the lowest states are too close to rank with confidence.", "The Cu ions lie on a symmetry axis and, by a rough count from the net moment, may have their d level partly filled, and no run started from a Jahn–Teller distortion that alternates from ion to ion. So r²SCAN could have missed a gap that needs such a distortion, or an order of the orbitals or charges."]}, "run_times": {"this_property": ["HSE06 single point with band energies (22 atoms, 4×4×4 k-mesh, bands at 4 k-points, spin-polarised): 5.5 min on 16 vCPUs (AMD EPYC).", "HSE06 single point with band energies, 2 runs (22 atoms, 4×4×4 k-mesh, spin-polarised): 6.1 min (bands at 4 k-points) and 8.3 min (bands at 7 k-points) on 32 vCPUs (AMD EPYC).", "PBEsol+U single point, 4 runs (22 atoms, 2×2×2 k-mesh, spin-polarised): 9 to 27 s each on 4 vCPUs (AMD EPYC), summing to 69 s.", "PBEsol+U search for the lowest filling of the orbitals (22 atoms, 2×2×2 k-mesh, spin-polarised, light settings): 2.5 min on 4 vCPUs (AMD EPYC).", "PBEsol+U single point, 2 runs (22 atoms, 2×2×2 k-mesh, spin-polarised): 9 to 17 s each on 4 vCPUs (AMD EPYC).", "Together these used 9.4 vCPU-hours."]}}